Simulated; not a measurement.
{"formula": "Ca2YOsO6", "space_group": "P2_1/c", "property": "orbital make-up of the electronic states", "method": {"name": "r²SCAN, with Löwdin's projections of the states", "program": "our DFT code", "known_error": "In our tests on 61 crystals, our DFT code and VASP agreed within 0.05 eV on a centre and 1 point on a share nine times in ten, but another choice of orbitals often changes a share by 10 to 60% of itself, and typically moves a centre by 0.1 eV, or by 0.3 for an early metal's d and 0.7 for a metal's p."}, "notes": ["Our DFT code projects the states on free atoms' orbitals, made orthogonal by Löwdin's method, and our own script averages over energy, so counts and shares are approximate.", "A shell's centre is the mean energy of the middle 80% of its filled states, over all its element's atoms, and its marks are the means around their 10% and 90% points. Its count includes its share of the bonds, so a formally empty shell has one too.", "What a shell has below the lowest energy that is counted, as in the 2s bands of N, O and F, is left out, so its count can be short.", "Energies are from the valence-band top, and states are counted down to −12 eV. A shell may have gaps between its marks, so its centre is a mean and needn't be a level. Weight in a distant band can pull a mark far out, and the centre too.", "The shares of the highest filled and the lowest empty state are means over any states that are degenerate with them. Those within 0.3 eV can differ, since a flatter band nearby can outweigh that state.", "The rest of the states lies in shells that aren't named, such as most elements' outer s, or in no orbital, as between the atoms. Most metals' empty p shells aren't projected on, so their neighbours' counts and shares take in part of that weight.", "The empty d shell of Ca is projected on for the shares, and not for the counts.", "The d shells of Ca and Y are wide enough to take in part of the neighbours' states, so their weight in the filled states can be too high.", "These states are calculated without spin–orbit coupling, which would split Os 5d.", "The remaining notes are on the crystal's structure and ground state.", "A non-collinear magnetic order, of which none was calculated, may be lower.", "With spin–orbit coupling a gap in r²SCAN is usually too narrow, so it needn't be nearer the real one than the gap without.", "The magnetic orders were compared without spin–orbit coupling, which is strong on Os, and can change which is lowest.", "r²SCAN can choose the wrong magnetic order, or give one to a crystal that really has none."], "caution": "The crystal's structure or ground state is in some doubt; see the notes after the results.", "structure": {"cell": {"a": 5.556, "b": 5.78, "c": 9.696, "beta": 124.5}, "sites": [["Ca", "4e", 0.2653, 0.0562, 0.7488], ["Y", "2a", 0, 0, 0], ["Os", "2d", 0.5, 0, 0.5], ["O", "4e", 0.1576, 0.0452, 0.2681], ["O", "4e", 0.2683, 0.6856, 0.0544], ["O", "4e", 0.3836, 0.2169, 0.0623]], "relaxed_in": "r²SCAN", "starting_structure": "a calculated one from the Alexandria database"}, "values": {"filled_shells": {"Y 4d": {"electrons_per_atom": 1.3, "centre_eV": -3.97, "lower_mark_eV": -6.2, "upper_mark_eV": -1.8}, "Os 5d": {"electrons_per_atom": 5.2, "centre_eV": -4.42, "lower_mark_eV": -6.3, "upper_mark_eV": -0.3}, "O 2p": {"electrons_per_atom": 5.1, "centre_eV": -3.46, "lower_mark_eV": -5.9, "upper_mark_eV": -1.8}}, "shares_within_0.3_eV_of_the_valence_band_top_percent": {"Os 5d": 47, "O 2p": 47, "Ca 3d": 2, "Y 4d": 1, "the rest": 3}, "shares_within_0.3_eV_of_the_conduction_band_bottom_percent": {"Os 5d": 67, "O 2p": 19, "Y 4d": 9, "Ca 3d": 3, "the rest": 2}, "shares_of_the_highest_filled_state_percent": {"O 2p": 49, "Os 5d": 45, "Ca 3d": 2, "Y 4d": 1, "the rest": 2}, "shares_of_the_lowest_empty_state_percent": {"Os 5d": 69, "O 2p": 14, "Y 4d": 13, "Ca 3d": 2, "the rest": 2}}, "ground_state": {"method": "r²SCAN", "program": "our DFT code", "energy_above_hull_meV_per_atom": 4, "magnetic_order": "antiferromagnetic"}, "notes_on_the_results": {"notes": ["The remaining notes are on the crystal's structure and ground state.", "Without a U, the gap in r²SCAN of a compound with moments on an open d shell can be several times too narrow."]}, "run_times": {"this_property": ["Our DFT code, r²SCAN single point with density of states, 2 runs (20 atoms, 100 k-points, 700-point k-mesh for the density of states, spin-polarised): 75 to 81 s each on 16 vCPUs (AMD EPYC).", "Of these, the runs added for the analysis of the shells (methods run: r²SCAN) used 22 vCPU-minutes.", "Of these, the runs added for the analysis of the band edges (methods run: r²SCAN) used 20 vCPU-minutes.", "A calculation may also rest on runs that weren't added for it."]}}